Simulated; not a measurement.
{"formula": "Y4CPS2", "space_group": "P2/m", "property": "electric field gradients and quadrupole couplings", "method": {"name": "r²SCAN", "program": "dft", "known_error": "In our tests on 74 crystals, 83 quadrupole couplings of various elements lay typically 10% from the measured ones, and within 25% four times in five, though small ones can be far off."}, "notes": ["The gradients are for atoms at rest. Vzz is the tensor's principal value of largest size. A coupling is the size of eQVzz/h, for the isotope's tabulated quadrupole moment Q (Stone, IAEA, INDC(NDS)-0833, 2021). A site's number counts its element's sites in the structure's order."], "caution": "Some of these results are doubtful; see the notes after them.", "values": {"sites": {"Y1": {"Vzz_1e21_V_per_m2": -0.82, "asymmetry": 0.85}, "Y2": {"Vzz_1e21_V_per_m2": -0.95, "asymmetry": 0.86}, "C": {"Vzz_1e21_V_per_m2": 0.22, "asymmetry": 0.08}, "P": {"Vzz_1e21_V_per_m2": 0.64, "asymmetry": 0.26}, "S1": {"Vzz_1e21_V_per_m2": -0.66, "asymmetry": 0.33, "Vzz_axis": "along a", "isotope": "33S", "quadrupole_coupling_size_MHz": 1.1, "highest_NQR_line_MHz": 0.559}, "S2": {"Vzz_1e21_V_per_m2": 1.09, "asymmetry": 0.43, "Vzz_axis": "along a", "isotope": "33S", "quadrupole_coupling_size_MHz": 1.82, "highest_NQR_line_MHz": 0.94}}}, "structure": {"cell": {"a": 6.718, "b": 3.841, "c": 6.76, "beta": 109.03}, "sites": [["Y", "2m", 0.2372, 0, 0.7707], ["Y", "2n", 0.224, 0.5, 0.2205], ["C", "1a", 0, 0, 0], ["P", "1e", 0.5, 0.5, 0], ["S", "1f", 0, 0.5, 0.5], ["S", "1g", 0.5, 0, 0.5]], "relaxed_in": "r²SCAN", "starting_structure": "a calculated one from the Alexandria database"}, "ground_state": {"method": "r²SCAN", "program": "dft", "energy_above_hull_meV_per_atom": 29, "magnetic_order": "none"}, "notes_on_the_results": {"notes": ["By Löwdin's projections, S1's p orbital along the axis of Vzz holds 1.61 electrons, and the two across it 1.58 each on average; S2's p orbital along the axis of Vzz holds 1.61 electrons, and the two across it 1.62 each on average. These counts move charge from anions to cations, so they compare only between sites with like neighbours, and to about 0.03 electron. In our tests an imbalance of under 0.2 electron followed the gradient poorly.", "At Y1, Y2, C and P, a coarser mesh of k-points may change the gradient by up to a quarter, or by 0.04 × 10²¹ V/m² where it is small.", "Where the asymmetry is near 1, Vzz's sign and axis say little."]}, "run_times": {"this_property": ["r²SCAN single point with electric field gradients, 2 runs (8 atoms): 13 s (1,152 k-points) and 23 s (2,448 k-points) on 16 vCPUs (AMD EPYC).", "r²SCAN single point (8 atoms, 560 k-points): 10 s on 16 vCPUs (AMD EPYC).", "Together these used 12 vCPU-minutes."]}}